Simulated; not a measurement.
{"formula": "LiAg2IBr2", "space_group": "Cmc2_1", "property": "relaxed structure and formation energy", "method": {"name": "r²SCAN+rVV10", "program": "dft"}, "notes": ["A learned potential took the relaxation's first steps, and DFT finished it. No distortion of lower symmetry was looked for, except any that an order of spins or orbitals brings, so the crystal may be unstable against one.", "The values with spin–orbit coupling rest on a further run, with no atom moved. All the others leave it out.", "The hull is built from a list of measured and predicted phases of these elements, in the same method. Most of those were relaxed by a learned potential and then loosely by DFT, which in a few left the potential's cell as it was.", "In our tests the cohesive energies of 22 transition metals missed by 0.4 eV per atom on average, and a compound carries its elements' errors in proportion.", "The formation energy is relative to bcc Li, fcc Ag, solid I₂ and solid Br₂.", "Our list of phases has no other structure of this formula, so none was compared.", "r²SCAN+rVV10 puts Cu's and Ag's filled d levels too high, so such a compound's gap is typically 1 to 2 eV too narrow, and can close.", "With spin–orbit coupling a gap in r²SCAN+rVV10 is usually too narrow, so it needn't be nearer the real one than the gap without."], "values": {"formation_energy_eV_per_atom": -0.736, "energy_above_hull_meV_per_atom": 77, "cohesive_energy_eV_per_atom": 2.8, "band_gap_eV": 2.46, "gap_is_direct": true, "least_direct_gap_eV": 2.46, "density_g_per_cm3": 4.75, "volume_Å3_per_atom": 29.66, "magnetic_order": "none", "formation_energy_with_spin_orbit_eV_per_atom": -0.728, "band_gap_with_spin_orbit_eV": 2.34, "least_direct_gap_with_spin_orbit_eV": 2.34, "dimensions_of_bonding": 3, "is_polar": true, "nearest_neighbours_Å": {"Li–Br": 2.48, "Ag–Br": 2.68, "Li–I": 2.74}, "neighbours": {"Li": "2 Br at 2.48 Å (118° apart) and 2 I at 2.74 and 2.75 Å [LiBr₂I₂ tetrahedron, angles 101 to 118°]", "Ag": "3 Br (1 at 2.68, 1 at 2.71 and 1 at 2.72 Å) and 1 I at 2.79 Å [AgBr₃I tetrahedron, angles 105 to 116°]", "I": "2 Li at 2.74 and 2.75 Å and 2 Ag at 2.79 Å", "Br": "1 Li at 2.48 Å and 3 Ag (1 at 2.68, 1 at 2.71 and 1 at 2.72 Å)"}, "lowest_mixture_of_other_formulas": [{"formula": "AgBr", "space_group": "Fm-3m", "share_of_atoms": 0.333, "formation_energy_eV_per_atom": -0.436, "structure_is_from": "the Materials Project"}, {"formula": "AgI", "space_group": "P6_3mc", "share_of_atoms": 0.333, "formation_energy_eV_per_atom": -0.269, "structure_is_from": "the Materials Project"}, {"formula": "LiBr", "space_group": "Fm-3m", "share_of_atoms": 0.333, "formation_energy_eV_per_atom": -1.736, "structure_is_from": "the Materials Project"}], "energy_above_that_mixture_meV_per_atom": 77}, "structure": {"cell": {"a": 12.972, "b": 7.599, "c": 7.22}, "sites": [["Li", "4a", 0, 0.195, 0], ["Ag", "8b", 0.1643, 0.3263, 0.4618], ["I", "4a", 0, 0.1473, 0.6239], ["Br", "8b", 0.1641, 0.3383, 0.0907]], "relaxed_in": "r²SCAN+rVV10", "before_relaxation": {"source": "a calculated one from the Alexandria database", "space_group": "Cmc2_1", "cell": {"a": 13.313, "b": 7.736, "c": 7.296}, "sites": [["Li", "4a", 0, 0.1945, 0], ["Ag", "8b", 0.1648, 0.3287, 0.4711], ["I", "4a", 0, 0.15, 0.6203], ["Br", "8b", 0.1637, 0.335, 0.0956]]}}, "notes_on_the_results": {"notes": ["Through its 2 I and 2 Br, Li shares corners with 2 Li (Li–I–Li 117°) and 10 Ag. Through its 1 I and 3 Br, Ag shares corners with 5 Li and 7 Ag (Ag–I/Br–Ag 100 to 112°).", "No moments survive from a start with parallel spins.", "The band gap is direct, at Γ."], "on_the_method": {"known_error": "On compounds with a large volume per atom in our tests, it missed measured formation enthalpies by 0.06 eV per atom and volumes by 1.7% on average. Its competing phases and elements may have used any of our builds. Put on one zero, their energies agreed within 0.13 meV per atom in nine of ten, but about one magnetic run in fifty ended in another state."}}, "run_times": {"relaxation_and_ground_state": ["The learned potential PET-MAD, first guess at the structure, which DFT may not use (12 atoms): 15 s on 4 vCPUs (Intel Xeon).", "r²SCAN+rVV10 single point, 3 runs (12 atoms): from 15 s (16 k-points) to 36 s (36 k-points, spin-polarised) on 4 vCPUs (Intel Xeon), summing to 84 s.", "r²SCAN+rVV10 relaxation (12 atoms, 36 k-points, 7 steps): 16 s on 16 vCPUs (Intel Xeon).", "r²SCAN+rVV10 single point with band energies (12 atoms, 36 k-points, bands at 51 k-points): 21 s on 16 vCPUs (Intel Xeon).", "r²SCAN+rVV10 single point with band energies (12 atoms, 36 k-points, bands at 4 k-points): 19 s on 4 vCPUs (Intel Xeon).", "r²SCAN+rVV10+SOC single point with band energies, 2 runs (12 atoms, 16 k-points): 6 s (bands at 9 k-points) and 7 s (with a search for the band edges over many further k-points) on 16 vCPUs (AMD EPYC).", "Together these used 21 vCPU-minutes."]}}